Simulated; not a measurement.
{"film": "amorphous InGaZnO₄ (cooled at 3 K/ps)", "defect": "an oxygen vacancy", "method": "Plane-wave PAW DFT in VASP 6.6.1, with the potentials In_d, Ga_d_GW, Zn, O and H, at 450 eV, in a periodic amorphous cell of about 72 metal atoms, made self-consistent at the one k-point (¼, ¼, ¼). Each run begins with a rough one in PBEsol, which in a charged cell gives a BRMIX warning, as it starts from neutral atoms. Every run is a single point at a structure that r²SCAN relaxed in our DFT code, in a cell that a learned potential had quenched. A defect's structure is a minimum from a search about one site. It needn't be the lowest there, nor its charge the stable one. The cell has one defect for about 100 O, and a uniform background cancels any charge. Its O are matched to the perfect film's by the least movement, which also names any vacant site, and a distance from the defect is from the nearest of that site and its H. r²SCAN and LAK are meta-GGAs, and HSE06 is a screened hybrid. A quadrupole coupling, as NMR sees it, is C_Q = eQV_zz/h, where V_zz is the largest principal value in size of the electric field gradient at the nucleus, with the atoms at rest and no spin. η is that tensor's asymmetry, from 0 to 1, and near 1 the sign of C_Q means little. Q is 2.85783 for ²H, −25.58 for ¹⁷O, 772 for ¹¹⁵In, 107 for ⁷¹Ga and 122 for ⁶⁷Zn, in mb (Pyykkö, Mol. Phys. 116, 1328, 2018), the last good to 8%. The cores are frozen, so their polarisation is left out. The atoms described are any H, any hydroxyl's O, the nearest metal to any H on metal and, where electrons are trapped, the nearby metal or pair of metals whose spheres gain most s electrons in r²SCAN. Beside an H, those must also match the metals that hold the electrons in our DFT code. If that leaves no O or no metal, the most changed one is added, which is that within 4 Å whose 1s level the defect moves most, up or down. In, Ga and Zn count as bonded to O within 2.65, 2.35 and 2.5 Å, and to H within 2.45, 2.2 and 2.25, and H to O within 1.3.", "film's_making": "The film is modelled by 8 cubic, periodic and stoichiometric cells of 168 atoms, with no surface and no hydrogen of their own. A learned potential cooled each from a melt, at 3 K/ps from 1,900 to 700 K, at no pressure. r²SCAN relaxed the cells to zero pressure, though a cube keeps a shear stress of about 1 GPa, and aged them: it put a vacancy (neutral, and +2) or a proton at each O, or a hydride beside each metal atom, relaxed, undid that and relaxed again, and kept any form that was over 0.04 eV lower with no O–O or metal–metal bond. A wider search can still find lower ones. A sputtered or ALD film isn't made so, and its structure may differ.", "known_errors": "Against PySCF's r²SCAN with all electrons in 11 small molecules, the gradients at In, Ga and Zn were on average 10 to 12% too small with the usual potentials, and 2 to 4% with semicore ones, which free the next s and p shells. With either they were about 4% too small at O, and 3% too large at H. In four cells of amorphous InGaZnO₄, semicore potentials raised In's by 10%, Ga's by 9% and Zn's by 4%. No value here is corrected for that. In five defects' cells with the usual potentials, a cutoff of 600 eV or four k-points moved an element's in r²SCAN by under 1% on average. No larger cell was tried, and no second code has repeated a film.", "lab_check": "Against seven measured couplings of Zn, Ga and O in crystalline oxides and hydroxides, r²SCAN's median miss was 20%, which misses our bar of 15%, LAK's 20% and HSE06's 18%. r²SCAN's were 20 to 26% too small at three Ga, 43% at the one Zn, and up to 17% too large at three O. With semicore potentials, which we tried afterwards, its median miss was 18%. We found none at In or H, or in a film.", "series": "Quadrupole couplings: oxygen vacancies in amorphous InGaZnO₄ (cooled at 3 K/ps)", "cell": {"name": "cell 3, site 111", "atoms_with_no_defect": "In24 Ga24 Zn24 O96", "side_Å": 12.85, "film's_density_g/cm³": 5.88}, "charge": "+2", "metals_about_the_vacant_site_in_the_perfect_film": "InGaZn2", "atoms_within_4_Å_of_the_defect_or_described_below,_by_their_numbers_in_this_cell,_xyz_in_Å": "the vacant site: 0.00 0.00 0.00; Zn 63: 1.37 -0.55 1.00; Zn 55: -0.28 -1.17 -1.35; O 135: -1.08 0.57 -1.80; O 152: -0.17 -0.37 2.26; O 104: 1.35 -1.97 -0.41; O 97: 2.45 0.45 -0.24; Ga 26: 0.03 2.14 -1.65; O 76: -1.71 -2.08 -0.44; In 10: -1.23 -2.23 1.57; Zn 53: -0.10 1.59 2.59; Ga 35: -2.81 1.00 -0.96; O 109: -2.98 0.93 0.90; Ga 33: 2.43 2.11 0.48; O 80: 1.22 3.01 -0.53; O 162: -1.41 2.90 -0.75; O 106: 1.86 1.89 2.22; O 75: 1.30 0.90 -3.29; O 83: 2.42 -1.29 2.46; O 134: 0.07 -2.10 -3.02; In 4: 3.57 -1.13 -0.92; O 131: -1.08 3.16 2.08; Zn 48: 1.65 -3.46 0.98", "about_this_form": ["The film doesn't go back once this defect is undone, so its changes include a lasting rearrangement."], "nuclei": [{"nucleus": "¹⁷O of atom 152", "is": "the most changed O within 4 Å", "neighbours_(and_how_many_O_each_metal_has)": "Zn at 1.99 Å (4 O), Zn at 2.00 Å (4 O), Ga at 2.06 Å (5 O), In at 2.25 Å (5 O)", "from_the_defect_Å": 2.3, "in_the_perfect_film": "Zn at 1.88 Å (4 O), Ga at 1.91 Å (5 O), In at 2.09 Å (6 O)", "moved_from_there_Å": 0.85, "in_the_perfect_film_in_r²SCAN": {"C_Q_MHz": 4.28, "η": 0.52}, "C_Q_MHz": {"r²SCAN": 2.83, "LAK": 2.66, "HSE06": 2.88}, "η": {"r²SCAN": 0.89, "LAK": 0.88, "HSE06": 0.92}}, {"nucleus": "⁶⁷Zn of atom 53", "is": "the most changed metal within 4 Å", "neighbours": "O at 1.92, 1.99, 2.01 and 2.25 Å; nearest metal Zn at 3.04 Å", "from_the_defect_Å": 3.04, "in_the_perfect_film": "O at 1.88, 1.96, 2.01 and 2.11 Å; nearest metal In at 3.07 Å", "moved_from_there_Å": 0.34, "in_the_perfect_film_in_r²SCAN": {"C_Q_MHz": 27.1, "η": 0.64}, "C_Q_MHz": {"r²SCAN": 30.5, "LAK": 31.0, "HSE06": 30.9}, "η": {"r²SCAN": 0.74, "LAK": 0.72, "HSE06": 0.79}}], "other_atoms_within_4_Å": {"columns": "the atom (and its neighbours), its distance from the defect in Å, C_Q in MHz in the perfect film in r²SCAN, the same here in r²SCAN, LAK and HSE06, and η here in r²SCAN", "rows": ["Zn 63 (4 O) 1.79 -26.3 -20.4 -20.5 -21.3 0.46", "Zn 55 (4 O) 1.80 25.1 15.7 16.0 15.9 0.13", "O 135 (InGa2Zn) 2.18 -2.88 -3.16 -3.08 -3.29 0.88", "O 104 (In2Zn3, was In2Zn2) 2.42 3.04 3.41 3.31 3.46 0.23", "O 97 (InGaZn, was In2GaZn) 2.50 5.19 4.06 3.77 4.25 0.95", "Ga 26 (4 O, was 5 O) 2.70 -8.6 16.1 16.2 16.8 0.35", "O 76 (InGaZn) 2.73 -4.99 -4.74 -4.53 -4.93 0.91", "In 10 (5 O, was 6 O) 2.99 276 -283 -278 -298 0.53", "Ga 35 (4 O, was 5 O) 3.13 -14.8 20.0 20.3 20.6 0.78", "O 109 (InGa2, was In2Ga2) 3.25 -4.02 -4.58 -4.40 -4.69 0.84", "Ga 33 (4 O) 3.25 -12.8 6.0 5.9 6.1 0.94", "O 80 (InGa2) 3.29 3.67 3.63 3.35 3.83 0.83", "O 162 (In2Ga, was In2Ga2) 3.31 -3.01 2.82 2.58 3.00 0.75", "O 106 (InGa2Zn, was InGaZn) 3.46 -2.85 -1.90 -1.82 -1.98 0.50", "O 75 (InGaZn, was InGa2Zn) 3.65 -2.53 3.00 2.81 3.06 0.91", "O 83 (InGaZn) 3.68 3.36 2.22 2.01 2.30 0.82", "O 134 (InGaZn2) 3.68 -3.47 -3.61 -3.46 -3.76 0.23", "In 4 (5 O) 3.86 218 159 158 167 0.09", "O 131 (In2Zn, was In2GaZn) 3.93 -2.22 4.86 4.60 5.07 0.24", "Zn 48 (4 O) 3.96 25.7 22.7 23.2 22.9 0.57"]}, "run_times": ["r²SCAN ground state, with core levels and field gradients, in VASP, 2 runs (167 to 168 atoms): 847 to 868 s each on 16 vCPUs (AMD EPYC, Intel Xeon).", "LAK ground state, with core levels and field gradients, in VASP (167 atoms): 1,039 s on 16 vCPUs (AMD EPYC).", "HSE06 ground state, with core levels and field gradients, in VASP (167 atoms): 3,731 s on 16 vCPUs (Intel Xeon)."]}